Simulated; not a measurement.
{"formula": "BiZrIrO6", "space_group": "P-31c", "property": "magnetic ordering temperature, exchange couplings and magnons", "method": {"name": "r²SCAN linear response, with a classical Monte Carlo", "program": "The DFT code and UppASD 6.0.2"}, "notes": ["These values belong to the calculated collinear order, which may well not be the real one, and another order would have others.", "The spins are turned slightly, with all the electrons free to relax, and the energy is mapped on E = −Σ J e·e over pairs of unit vectors, so a positive J favours parallel spins.", "The Curie–Weiss temperature is much rougher than an ordering temperature, and can have the wrong sign where couplings compete.", "A coupling's neighbours are the number of such pairs that an atom of its first site has, on average.", "The values leave out spin–orbit coupling.", "The remaining notes are on the crystal's structure and ground state.", "Without a U, r²SCAN can turn an insulating oxide or halide with moments into a metal.", "The magnetic orders were compared without spin–orbit coupling, which is strong on Ir, and can change which is lowest.", "r²SCAN can give a metal moments that are too large, or that the real one lacks, and can choose the wrong order."], "caution": "Some of these results are doubtful; see the notes after them.", "structure": {"cell": {"a": 5.328, "c": 9.907}, "sites": [["Bi", "2b", 0, 0, 0], ["Zr", "2c", "1/3", "2/3", 0.25], ["Ir", "2d", "2/3", "1/3", 0.25], ["O", "12i", 0.0178, 0.3692, 0.6386]], "relaxed_in": "r²SCAN", "starting_structure": "a calculated one from the Alexandria database"}, "values": {"curie_temperature_K": 204, "mean_field_temperature_K": 261, "curie_weiss_temperature_K": 261, "model_keeps_the_order": true, "magnon_bandwidth_meV": 100, "spin_wave_stiffness_meV_Å2": 296, "exchange_stiffness_pJ_per_m": 1.9, "mean_spins_with_what_they_induce_μB": {"Ir": 2.0}, "chief_couplings": [{"pair": "Ir–Ir", "distance_Å": 5.33, "neighbours": 6, "J_meV": 5.93}, {"pair": "Ir–Ir", "distance_Å": 5.83, "neighbours": 6, "J_meV": 3.35}, {"pair": "Ir–Ir", "distance_Å": 7.9, "neighbours": 6, "J_meV": 4.31}, {"pair": "Ir–Ir", "distance_Å": 9.23, "neighbours": 6, "J_meV": -0.29}, {"pair": "Ir–Ir", "distance_Å": 9.53, "neighbours": 6, "J_meV": -0.84}, {"pair": "Ir–Ir", "distance_Å": 9.53, "neighbours": 6, "J_meV": -0.39}, {"pair": "Ir–Ir", "distance_Å": 11.25, "neighbours": 6, "J_meV": -0.29}, {"pair": "Ir–Ir", "distance_Å": 11.25, "neighbours": 6, "J_meV": 0.05}]}, "ground_state": {"method": "r²SCAN", "program": "dft", "energy_above_hull_meV_per_atom": 114, "magnetic_order": "ferromagnetic"}, "notes_on_the_results": {"notes": ["An oxide or a halide without a gap is often a false metal, whose couplings can be far from the real crystal's.", "In this calculation it is a metal. The moment on O (0.15 μB) counts as induced, and not as a spin. Induced moments are by Hirshfeld's partitioning.", "All of one atom's couplings add up to: Ir +67.4 meV. The model fades them out between 12 and 24 Å, and each sum is of the faded ones, though the chief couplings are given whole.", "In the model this order is stable against every small turn, so no spiral, canting or other order lies lower.", "The magnons are from linear spin-wave theory without anisotropy. The higher magnons would be broadened by the electrons' spin flips.", "The response is on a k-mesh of 500 points, with a smearing of 0.1 eV.", "A metal's distant couplings converge slowly. In our test on 142 metals of up to 16 atoms, by the force theorem, a k-mesh 1.5 times as fine, with the couplings faded out by 36 Å, changed the mean-field temperature by a median 1%. It changed those stiffnesses and magnon speeds that we would give as values by a median 3%, and one in ten by over 14%, and it reversed the order's stability against small turns in 9 of the metals.", "The remaining notes are on the crystal's structure and ground state.", "The Ir ions lie on a symmetry axis and, by a rough count from the net moment, may have their d level partly filled. Uniform strains that split it led to no clearly lower state, but no run started from a Jahn–Teller distortion that alternates from ion to ion. So r²SCAN could have missed a gap that needs such a distortion, or an order of the orbitals or charges.", "Spin–orbit coupling takes the ground state's density of states at the Fermi level from 0.27 to 0.18 per eV per atom."]}, "run_times": {"this_property": ["r²SCAN single point (18 atoms, 75 k-points, spin-polarised, light settings): 13 s on 4 vCPUs (AMD EPYC).", "r²SCAN single point with exchange couplings (18 atoms, 500 k-points, spin-polarised): 7.3 min on 8 vCPUs (Intel Xeon).", "UppASD, classical Heisenberg Monte Carlo temperature scan with the model's ground state and spin waves (2 spins and 466 couplings per cell, supercells of some thousands of spins): 2.8 min on 2 vCPUs (AMD EPYC).", "Together these used 65 vCPU-minutes."]}}